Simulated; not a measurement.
{"formula": "CuBeGaSe3", "space_group": "Cm", "property": "point defect", "of": {"defect": "Cu vacancy"}, "method": {"name": "r²SCAN supercell at one k-point, searched from several starting structures in PBEsol, corrected for its size, and set against HSE06's band edges", "program": "VASP 6.6.1, with our DFT code for the band edges and the permittivity, and pydefect 0.10.1 for the correction"}, "notes": ["Charges from +1 to −1 were calculated, in a supercell of 54 atoms whose images lie 11.5 Å apart. There, at one mean-value k-point, away from Γ, VASP relaxed six defect structures with PBEsol, and then, with r²SCAN, the best at each charge that the defect held. A relaxation stops, often at its first step in the second functional, once it is predicted to gain under 4 meV more in the first or 8 meV in the second, and that gain is counted. One that runs out of steps may have up to 50 meV left. The size correction (after Kumagai and Oba) uses a static permittivity of 9.7 to 10.3 by axis.", "The remaining notes are on the crystal's structure and ground state.", "r²SCAN puts Cu's and Ag's filled d levels too high, so such a compound's gap is typically 0.6 to 1.1 eV too narrow, and can close."], "caution": "Some of these results are doubtful; see the notes after them.", "values": {"host_band_gap_eV": 1.79, "stable_charges": [0, -1], "further_charges_may_be_stable": true, "transition_levels": [{"charges": "0/-1", "above_valence_band_eV": null, "below_conduction_band_eV": null}], "formation_energy_with_fermi_level_at_valence_band_top_eV": {"0": null, "-1": 0.36}, "formation_energy_with_fermi_level_in_mid_gap_eV": -0.53, "growth_for_these_energies": {"favours_the_defect": "most", "chemical_potentials_from_elements_at_0_K_eV": {"Cu": -0.51}, "in_equilibrium_with": ["the phases into which the crystal would decompose, in its place", "elemental Se", "solid BeSe from the Materials Project", "solid CuGaSe₂ from the Materials Project", "solid BeGa₂Se₄ (structure by analogy)"]}, "opposite_growth": {"chemical_potentials_from_elements_at_0_K_eV": {"Cu": 0.0}, "in_equilibrium_with": ["the phases into which the crystal would decompose, in its place", "elemental Cu"], "adds_to_formation_energy_eV": 0.51}}, "structure": {"cell": {"a": 12.736, "b": 3.841, "c": 5.482, "beta": 115.42}, "sites": [["Cu", "2a", 0, 0, 0], ["Be", "2a", 0.3395, 0, 0.3417], ["Ga", "2a", 0.6694, 0, 0.6829], ["Se", "2a", 0.1771, 0, 0.4139], ["Se", "2a", 0.4933, 0, 0.7338], ["Se", "2a", 0.8373, 0, 0.1153]], "relaxed_in": "r²SCAN", "starting_structure": "a calculated one, made by putting other elements into a structure from the Materials Project or the Crystallography Open Database and relaxing it with the learned potential PET-OMat"}, "ground_state": {"method": "r²SCAN", "program": "our DFT code", "energy_above_hull_meV_per_atom": 27, "magnetic_order": "none"}, "notes_on_the_results": {"notes": ["Aligned by the mean electrostatic potential, HSE06's valence-band top lies 0.58 eV below r²SCAN's, and its conduction-band bottom 0.18 eV above r²SCAN's, whose gap is 1.03 eV with the supercell's settings. Unless it is said below, a deep level stays put while those edges move, so its depth changes by that edge's shift.", "The level (0/−1) isn't settled: at a charge of 0, the search for a trapped hole found only one that has at most a quarter of its orbital on any one atom, and whose depth this method can't give. It isn't known whether the defect can turn positive.", "At a charge of −1, its 4 nearest Se (at first 2.39 to 2.42 Å away) move about 0.05 Å inwards.", "These energies put the crystal 27 meV per atom above its competing phases of other formulas, which is within the functional's error, so it is taken as level with them, which narrows the chemical potentials' range or fixes them.", "These further numbers aren't settled. At a charge of 0 the search for a trapped hole found one that is bound by 0.14 eV, but only 23% of it lies on its leading atom. The distortion that traps the hole costs 0.12 eV, so that its light would peak at 1.54 eV.", "These numbers aren't settled, and are only for information. With the Fermi level at the valence-band top, the formation energy came out at 0.24 eV or less at a charge of 0. A bound isn't a run's energy, but that of the next charge with a weakly bound carrier added.", "With the Fermi level less than 1.43 eV below the conduction-band bottom its energy is below zero, so it would form until it had pushed the Fermi level back."], "on_the_method": {"known_error": "This sort of defect wasn't checked systematically, but donors' levels deeper than 0.1 eV were 0.4 eV from measured ones on average, and anion vacancies' 0.6 eV; formation energies were 0.5 eV off for Schottky and Frenkel pairs, nearly all in halides, and a like calculation of neutral oxygen vacancies was 0.8 eV off."}}, "run_times": {"this_property": ["Our DFT code, r²SCAN single point (6 atoms, 72 k-points): 5 s on 4 vCPUs (AMD EPYC 9R45).", "Our DFT code, HSE06 single point with band energies (6 atoms, 135 k-points, bands at 4 k-points): 91 s on 16 vCPUs (AMD EPYC).", "Our DFT code, r²SCAN single point with band energies (6 atoms, 144 k-points, bands at 4 k-points): 9 s on 4 vCPUs (AMD EPYC).", "Our DFT code, r²SCAN DFPT Γ-point phonons, permittivity and Born charges with their ground state (6 atoms, 192 k-points, 1,296-point k-mesh for the density and further k-points of its own for the field's response): 2.0 min on 16 vCPUs (AMD EPYC).", "pydefect, finite-size charge corrections, 8 runs: 2 to 3 s each on 4 vCPUs (AMD EPYC), summing to 17 s.", "Its runs, timed or not, include those on the perfect crystal, and any on an element, but not those behind its hull of competing phases."]}}